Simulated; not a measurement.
{"formula": "Au", "space_group": "Fm-3m", "property": "dilute substitutional solute", "of": {"solute": "Cr"}, "method": {"name": "r²SCAN supercell, relaxed in a fixed cell and corrected for its strain", "program": "dft", "known_error": "In pure non-magnetic metals, plain r²SCAN missed 22 measured heats of solution by 0.13 eV on average and up to 0.5, 32 changes of volume by 0.6 Å³ and up to 3.8, with transition metals' the worst, and 18 bindings with a vacancy by 0.07 eV and up to 0.2, and all three heats at saturation were 0.3 to 0.7 eV too high."}, "notes": ["One atom of Cr took the place of one of Au in a supercell of 48 atoms that repeats every 10.1 Å, and the atoms were relaxed in the fixed cell.", "No site between the atoms was calculated. Each relaxation kept its starting symmetry, so a lower form with less would have been missed. Zero-point motion and the entropy of vibrations are left out.", "The values leave out spin–orbit coupling."], "values": {"replaces": "Au", "heat_of_solution_from_its_element_eV": -0.28, "heat_of_solution_at_saturation_eV": 0.12, "change_of_volume_Å3_per_solute_atom": -1.9, "solute_moment_μB": 3.8}, "structure": {"cell": {"a": 4.124}, "sites": [["Au", "4a", 0, 0, 0]], "relaxed_in": "r²SCAN", "starting_structure": "a measured one from the Crystallography Open Database"}, "ground_state": {"method": "r²SCAN", "program": "dft", "energy_above_hull_meV_per_atom": 0, "magnetic_order": "none"}, "notes_on_the_results": {"notes": ["Its heat of solution is −0.28 eV, counted from antiferromagnetic bcc Cr (space group Im-3m), so dissolving it gives off heat. At saturation the heat is 0.12 eV, with a chemical potential, counted from the element at 0 K, of −0.40 eV for Cr, in equilibrium with solid CrAu₄ from the Materials Project. The higher that is, the less dissolves. r²SCAN puts the magnetic metal Cr too low in energy beside many of its compounds, so a heat that is counted from it may be some tenths of an eV too high, above all where the solute loses its moment.", "Relaxing moves the nearest atoms: 12 Au by 0.03 Å inwards on average. By the cell's stress and the host's bulk modulus, each atom of Cr would shrink the crystal by 1.9 Å³, or 11% of a mean atom's volume. The Cr has a moment of 3.84 μB. A real solute's may fluctuate or be screened, which this calculation can't show, and its size and heat depend on it. The cell has a net moment of 4.23 μB, along the solute's."]}, "run_times": {"this_property": ["Choice of a supercell: 2 s on 16 vCPUs (AMD EPYC).", "r²SCAN single point, 3 runs (1 atom, 8,640 k-points): 40 to 45 s each on 4 vCPUs (AMD EPYC), summing to 2.2 min.", "r²SCAN single point, 2 runs (48 atoms, spin-polarised): 63 s (3×3×3 k-mesh) and 5.3 min (180 k-points) on 16 vCPUs (AMD EPYC).", "r²SCAN relaxation in a fixed cell, 3 runs (48 atoms, 3×3×3 k-mesh): from 44 s (3 steps) to 2.0 min (spin-polarised, 4 steps) on 16 vCPUs (AMD EPYC), summing to 4.0 min.", "Together these used 2.9 vCPU-hours.", "Its runs, timed or not, include those on the perfect crystal, but not any shared ones behind its elements' energies and its competing phases."]}}